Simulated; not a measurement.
{"formula": "Ag2MnSnS4", "space_group": "I-4", "property": "lattice thermal conductivity", "of": {"temperature_K": 300}, "method": {"name": "the phonons' Boltzmann equation with three-phonon, four-phonon and isotope scattering but none by spins, and wave-like tunnelling between branches, on forces from r²SCAN", "program": "The DFT code, phono3py 4.13 and FourPhonon 1.3, with our own scripts for the force constants", "known_error": "In our test of r²SCAN near 300 K on 7 crystals with such strongly damped phonons, it was typically a factor of 1.4 from the measured value, and mostly too low. None of those was a metal or a magnet, or held hydrogen."}, "notes": ["The crystal is taken as perfectly ordered, and any mixing of its elements on one kind of site, as in a solid solution, would usually lower the conductivity, and greatly if their masses differ widely.", "The conductivity is a mean over directions, for the perfect lattice as it is at 0 K, whether or not that survives to this temperature.", "The force constants were fitted to the forces in 86 randomly displaced supercells, with Born charges found by perturbation theory with PBEsol+U, on the crystal as relaxed in that, with a U of 3.9 eV on Mn.", "The forces are those of the antiferromagnetic state that was calculated, at 0 K. Heat that the spins carry is left out, and so is their scattering of phonons. That scattering would lower the lattice's part, above all where the spins are disordered. In our test at 300 K, MnF₂, MnO and MnTe, and NiO and Fe₂O₃ with a U, came out at 0.7 to 1.4 times their measured conductivities, but Cr₂O₃ at 3.4 times.", "The strongest bonds set the cubic forces' share, which says little of a loosely held atom.", "The carriers' medians are weighted by the heat that each mode carries, and that of the free path needn't be the product of the other two. These medians follow whichever modes still carry the heat, so more scattering can raise them.", "Branches are counted from the lowest at each wavevector.", "The phonons' mesh has 1,210 wavevectors, and a listed mode's share of the heat is that of all its equivalent wavevectors together. The modes nearest Γ also stand for the longer waves that the mesh misses, so their shares, and those of the lowest frequencies, depend on the mesh. The four-phonon rates are sampled at random, so the lifetime and share of a mode that is scattered mostly that way can be far off.", "Tunnelling between branches is in the conductivity, and is left out of the shares of the heat and of the medians.", "An element's sites are numbered in the order in which the structure lists them.", "The heat capacity and the diffusivity too are the vibrations' alone.", "Wavevectors q are in the reciprocal axes of the conventional cell.", "The values leave out spin–orbit coupling.", "The remaining notes are on the crystal's structure and ground state.", "r²SCAN can choose the wrong magnetic order, or give one to a crystal that really has none."], "caution": "Some of these results are doubtful; see the notes after them.", "structure": {"cell": {"a": 5.824, "c": 11.134}, "sites": [["Ag", "2a", 0, 0, 0], ["Ag", "2c", 0, 0.5, 0.25], ["Mn", "2b", 0, 0, 0.5], ["Sn", "2d", 0, 0.5, 0.75], ["S", "8g", 0.2285, 0.2505, 0.6239]], "relaxed_in": "r²SCAN", "starting_structure": "a guess, made by putting other elements into another crystal's structure, and relaxing or resizing it with learned potentials"}, "values": {"conductivity_W_per_m_K": 0.78, "conductivity_by_axis_W_per_m_K": {"a": 0.81, "b": 0.81, "c": 0.72}, "isotopically_pure_conductivity_W_per_m_K": 0.78, "conductivity_in_100_nm_grains_W_per_m_K": 0.6, "conductivity_by_axis_within_one_100_nm_grain_W_per_m_K": {"a": 0.62, "b": 0.62, "c": 0.55}, "frequency_below_which_heat_is_carried_in_100_nm_grains_cm-1": {"50%": 29, "90%": 99}, "percent_of_heat_by_the_lowest_three_branches_in_100_nm_grains": 59, "lattice_thermal_diffusivity_mm2_per_s": 0.48, "isochoric_heat_capacity_MJ_per_m3_K": 1.62, "heat_carriers": {"median_free_path_nm": 16, "median_speed_km_per_s": 1.5, "median_lifetime_ps": 11, "percent_of_heat_capacity_that_carries_half_the_heat": 0.56}, "frequency_below_which_heat_is_carried_cm-1": {"50%": 22, "90%": 92}, "percent_of_heat_by_frequency_cm-1": {"0 to 20": 39, "20 to 40": 33, "40 to 60": 12, "60 to 80": 3, "80 to 100": 6, "100 to 120": 1, "120 to 140": 1, "over 140": 5}, "percent_of_heat_by_branch": {"1": 29, "2": 30, "3": 10, "4": 4, "5": 7, "6": 3, "7 to 24": 15}, "modes_that_carry_the_most_heat": [{"branch": 2, "at": "q = (1/11, 0, 0)", "equivalent_wavevectors": 4, "frequency_cm-1": 11, "speed_km_per_s": 2.0, "lifetime_ps": 130, "percent_of_heat": 9.7}, {"branch": 1, "at": "q = (1/11, 0, 1/5)", "equivalent_wavevectors": 8, "frequency_cm-1": 11, "speed_km_per_s": 1.3, "lifetime_ps": 86, "percent_of_heat": 5.4}, {"branch": 1, "at": "q = (1/11, 0, 0)", "equivalent_wavevectors": 4, "frequency_cm-1": 10, "speed_km_per_s": 1.9, "lifetime_ps": 57, "percent_of_heat": 3.9}, {"branch": 2, "at": "q = (1/11, 0, 1/5)", "equivalent_wavevectors": 8, "frequency_cm-1": 18, "speed_km_per_s": 2.0, "lifetime_ps": 26, "percent_of_heat": 3.8}, {"branch": 3, "at": "q = (0, 0, 1/5)", "equivalent_wavevectors": 2, "frequency_cm-1": 22, "speed_km_per_s": 3.5, "lifetime_ps": 24, "percent_of_heat": 3.4}, {"branch": 3, "at": "q = (1/11, 0, 0)", "equivalent_wavevectors": 4, "frequency_cm-1": 20, "speed_km_per_s": 3.8, "lifetime_ps": 11, "percent_of_heat": 2.9}, {"branch": 1, "at": "q = (1/11, 1/11, 1/5)", "equivalent_wavevectors": 8, "frequency_cm-1": 14, "speed_km_per_s": 1.4, "lifetime_ps": 34, "percent_of_heat": 2.1}, {"branch": 2, "at": "q = (1/11, 1/11, 0)", "equivalent_wavevectors": 4, "frequency_cm-1": 17, "speed_km_per_s": 2.0, "lifetime_ps": 32, "percent_of_heat": 2.1}], "heat_capacity_weighted_anharmonic_linewidth_percent_of_frequency": 4.3, "that_linewidth_without_four_phonon_scattering_percent": 2.8, "cubic_forces_at_classical_thermal_displacements_percent_of_harmonic": 24, "four_phonon_percent_of_heat_carrying_phonons_scattering": 34, "tunnelling_percent_of_conductivity": 14}, "ground_state": {"method": "r²SCAN", "program": "dft", "energy_above_hull_meV_per_atom": 0, "magnetic_order": "antiferromagnetic"}, "notes_on_the_results": {"notes": ["The conductivity would be 63% higher without four-phonon scattering, and unchanged in the relaxation-time approximation.", "Our own correction for the longest sound waves, which phono3py's mesh samples poorly, gives 13% of the conductivity.", "The grains' walls are taken to scatter every phonon. The conductivity in grains includes 0.11 W/(m K) of tunnelling, which was calculated again with the walls' scattering added to the modes' widths. The values by axis within one grain include tunnelling.", "Tunnelling isn't calculated again for the mean values without four-phonon scattering and with one isotope of each element, but is held at 0.11 W/(m K).", "By the fitted force constants, the lowest optical mode at Γ is 31 cm⁻¹, moving the atoms mostly perpendicular to c, with 80% of its kinetic energy on Ag (42% on Ag2 and 38% on Ag1) and 13% on S; and the lowest mode of the waves that double the cell, at the zone-boundary point q = (0, 0, 1), is 31 cm⁻¹, moving the atoms mostly perpendicular to c, with 84% of its kinetic energy on Ag (48% on Ag2 and 36% on Ag1) and 14% on S. Under 40 cm⁻¹ the fit can be off by tens of cm⁻¹, and can hide a weak instability. A mode can be low because its atoms are heavy, so these shares needn't show which atom is held most loosely.", "At 300 K its phonons are strongly damped. Heat then also shifts their frequencies, which is left out, and can change the value by a third or more.", "A separate calculation of its harmonic spectrum, by frozen waves, found no imaginary mode at its own wavevectors.", "The remaining notes are on the crystal's structure and ground state.", "Without a U, the gap in r²SCAN of a compound with moments on an open d shell can be several times too narrow."]}, "run_times": {"this_property": ["Drawing of randomly displaced supercells: 2 s on 4 vCPUs (AMD EPYC).", "r²SCAN single point, 90 runs (spin-polarised): from 18 s (48 atoms, 6 k-points) to 78 s (80 atoms, 2×2×2 k-mesh) on 16 vCPUs, summing to 57 min.", "PBEsol+U single point, 3 runs (16 atoms, spin-polarised): from 16 s (36 k-points) to 40 s (128 k-points) on 4 vCPUs (AMD EPYC), summing to 94 s.", "PBEsol+U relaxation (16 atoms, 75 k-points, spin-polarised, 5 steps): 17 s on 16 vCPUs (AMD EPYC).", "PBEsol+U single point with band energies (16 atoms, 100 k-points, bands at 72 k-points, spin-polarised): 32 s on 16 vCPUs (AMD EPYC).", "PBEsol+U single point with band energies (16 atoms, 100 k-points, bands at 3 k-points, spin-polarised): 35 s on 4 vCPUs (AMD EPYC).", "PBEsol+U DFPT permittivity and Born charges with their ground state (16 atoms, 100 k-points, further k-points of its own for the field's response, spin-polarised): 2.8 min on 16 vCPUs (AMD EPYC).", "phono3py and FourPhonon, phonon Boltzmann transport with three-phonon scattering and randomly sampled four-phonon processes, after a fit of force constants to given forces (8 atoms, 1,210 three-phonon q-points): 2.1 min on 16 vCPUs (AMD EPYC).", "Together these used 17 vCPU-hours."]}}